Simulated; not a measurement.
{"formula": "MgCN2", "space_group": "R-3m", "property": "point defect", "of": {"defect": "Al on Mg's site"}, "method": {"name": "r²SCAN supercell at one k-point, searched from several starting structures in PBEsol, corrected for its size, and set against HSE06's band edges", "program": "VASP 6.6.1, with our DFT code for the band edges and the permittivity, and pydefect 0.10.1 for the correction", "known_error": "Twenty donors' levels were 0.15 eV from measured ones on average, but the seven deeper than 0.1 eV were 0.4 off and the worst 1.4; formation energies were 0.5 eV off for Schottky and Frenkel pairs, nearly all in halides, and a like calculation of neutral oxygen vacancies was 0.8 eV off."}, "notes": ["Charges from +1 to −3 were calculated, in a supercell of 60 atoms whose images lie 9.5 Å apart. There, at one mean-value k-point, away from Γ, VASP relaxed 17 defect structures with PBEsol, and then, with r²SCAN, the best at each charge that the defect held. A relaxation stops, often at its first step in the second functional, once it is predicted to gain under 4 meV more in the first or 8 meV in the second, and that gain is counted. One that runs out of steps may have up to 50 meV left. The size correction (after Kumagai and Oba) uses a static permittivity of 6.1 to 12.1 by axis.", "The remaining notes are on the crystal's structure and ground state.", "The gap in r²SCAN is typically 20 to 30% too narrow, by our tests."], "caution": "Some of these results are doubtful; see the notes after them.", "values": {"host_band_gap_eV": 5.08, "stable_charges": [1, 0, -1, -2], "transition_levels": [{"charges": "+1/0", "above_valence_band_eV": 3.45, "below_conduction_band_eV": 1.63, "kind": "electron localised at the defect"}, {"charges": "0/-1", "above_valence_band_eV": null, "below_conduction_band_eV": null}, {"charges": "-1/-2", "above_valence_band_eV": 4.78, "below_conduction_band_eV": 0.3}], "formation_energy_with_fermi_level_at_valence_band_top_eV": {"+1": -0.37, "0": 3.09, "-1": 6.92, "-2": 11.7, "-3": 16.86}, "formation_energy_with_fermi_level_in_mid_gap_eV": 2.17, "growth_for_these_energies": {"favours_the_defect": "most", "chemical_potentials_from_elements_at_0_K_eV": {"Al": -2.23, "Mg": -0.95}, "in_equilibrium_with": ["elemental C", "N₂ gas at 1000 K and 1 bar", "solid AlN from the Materials Project"]}, "unpaired_electrons": {"+1": 0, "0": 1, "-1": 0, "-2": 1}, "capture_of_a_carrier": {"charge_before": 0, "captures": "hole", "zero_phonon_line_eV": 3.45, "relaxation_energy_eV": 2.19, "mean_phonon_energy_meV": 103, "huang_rhys_factor": 21.2, "classical_barrier_to_nonradiative_capture_eV": 0.18, "emission_peak_if_radiative_eV": 1.27, "emission_width_at_300_K_eV": 1.14}}, "structure": {"cell": {"a": 3.264, "c": 14.125}, "sites": [["Mg", "3a", 0, 0, 0], ["C", "3b", 0, 0, 0.5], ["N", "6c", 0, 0, 0.4134]], "relaxed_in": "r²SCAN", "starting_structure": "a calculated one from the Materials Project"}, "ground_state": {"method": "r²SCAN", "program": "our DFT code", "energy_above_hull_meV_per_atom": 0, "magnetic_order": "none"}, "notes_on_the_results": {"notes": ["Aligned by the mean electrostatic potential, HSE06's valence-band top lies 0.53 eV below r²SCAN's, and its conduction-band bottom 0.26 eV above r²SCAN's, whose gap is 4.29 eV with the supercell's settings. Unless it is said below, a deep level stays put while those edges move, so its depth changes by that edge's shift.", "At the level (+1/0) the electron is localised on and around one C (one with 2 N neighbours). Its energy is taken from the orbital that it fills, in the distorted cell with that orbital empty, since r²SCAN would spread it out, and moves with the conduction-band bottom from r²SCAN to HSE06. The level (0/−1) isn't settled, since if the localised electron comes out too deep, it comes out too near the conduction band. The crossing (+1/−1) doesn't depend on that, and lies 3.64 eV above the valence-band top.", "At a charge of +1, it has 6 N at 2.04 Å, where Mg had 6 N at 2.20 Å. At a charge of −1, it has 6 N at 1.92 to 2.23 Å, where Mg had 6 N at 2.20 Å, and 2 C atoms have moved 0.8 Å off their sites. At a charge of −2, with one unpaired electron and 64% of the atoms' spin on two C and two N, it has 6 N at 1.92 to 2.20 Å, where Mg had 6 N at 2.20 Å, and 2 C atoms have moved 0.9 Å off their sites. At a charge of 0 the defect has the localised electron. 38% of its orbital is on one C, with 42% in all on two N nearby. The C's 2 bonds to N, of 1.23 Å, lengthen by 0.07 Å. The angle between those two bonds closes from 180° to 145°.", "At a charge of −3 it or the atoms near it can rearrange, but the best such structure that was found misses being stable by 0.08 eV where it comes nearest: it has 6 N at 1.91 to 2.21 Å, where Mg had 6 N at 2.20 Å, and 2 C atoms have moved 0.9 Å off their sites.", "At a charge of 0 the defect can capture a hole from the valence-band top, which frees 3.45 eV. The atoms then move, by 1.7 amu^½ Å in mass-weighted distance, and give 2.19 eV to phonons, so the emission peaks at 1.27 eV. Of that relaxation, 0.43 eV is the correction for the cell's size, mostly for the ions' polarisation beyond it. The motion and its forces are only those within the cell. By the forces that set off that motion, the phonons' mean energy is 103 meV, and so the Huang–Rhys factor is 21. That makes the band 1.12 eV wide at half its height in the cold, and 1.14 eV at 300 K. The two states' parabolas cross 0.18 eV up, which is the classical barrier to capture without light. Any error in HSE06's gap passes into these energies. Stiff modes rule the phonons' mean energy, so the Huang–Rhys factor is a lower bound. The hole is taken from its band's edge, though by this method it first traps itself in this crystal, by 0.18 eV, which would lower the zero-phonon line by as much. In our tests in GaN, this method's emission peaks were 0.15 to 0.9 eV too low.", "By this method an electron also traps itself in the perfect crystal, by 0.82 eV, so no more than the rest of its depth binds it to the defect.", "These numbers aren't settled, and are only for information. Counted from the valence-band top, the runs put the level (0/−1) at 3.83 eV.", "N₂ is taken as no richer than at 1000 K and 1 bar, and all else is at 0 K. With the Fermi level less than 0.37 eV above the valence-band top its energy is below zero, so it would form until it had pushed the Fermi level back.", "The size correction reaches 2.0 eV, so the energy at a charge of −3 is less sure. By this method, the last electron at a charge of −2 is bound hardly more deeply, if at all, than one that traps itself in the perfect crystal, which gains 0.82 eV with its self-interaction avoided. So it may belong or pass to the host, and that charge may not be stable. The charge 0 is stable by only 0.19 eV, which is within this method's error, so it may not be stable at all. This Al has its usual valence at a charge of +1, so at −2 the last electrons may be trapped on the host's atoms beside it. Only the nearest neighbours are listed, so longer bonds may be left out. HSE06 often makes so wide a gap too narrow, by a few tenths of an eV or, in the widest, by over 2 eV, so levels may lie further from one edge or both than is given, and one just inside the true gap may be missed. The edges' error also passes into the formation energies of charged states, and of those with a shallow or localised carrier.", "The remaining notes are on the crystal's structure and ground state.", "Learned potentials relaxed some other structures of this formula and put them higher, and DFT didn't calculate them, so one may still be lower."]}, "run_times": {"this_property": ["Our DFT code, r²SCAN single point (4 atoms, 196 k-points): 2 s on 4 vCPUs (AMD EPYC).", "Our DFT code, HSE06 single point with band energies (4 atoms, 108 k-points, bands at 3 k-points): 5 s on 16 vCPUs (AMD EPYC).", "Our DFT code, r²SCAN single point with band energies (4 atoms, 392 k-points, bands at 4 k-points): 2 s on 4 vCPUs (AMD EPYC).", "Our DFT code, r²SCAN DFPT Γ-point phonons, permittivity and Born charges with their ground state (4 atoms, 196 k-points, 196-point k-mesh for the density and further k-points of its own for the field's response): 5 s on 4 vCPUs (AMD EPYC).", "pydefect, finite-size charge corrections, 22 runs: 2 s each on 4 vCPUs (AMD EPYC), summing to 44 s.", "Its runs, timed or not, include those on the perfect crystal, and any on an element, but not those behind its hull of competing phases."]}}